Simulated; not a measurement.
{"formula": "KMnCl3", "space_group": "Pnma", "property": "magnetic ground state among collinear orders", "method": {"name": "r²SCAN+U (U = 1.7 eV on Mn)", "program": "dft", "known_error": "On oxides and halides with a U in our tests, it told rightly whether a magnet has a net moment or is an antiferromagnet in 158 of 184, missed measured ordered moments by 0.3 μB on average, and gave an order to 10 of 11 that really have none. Its competing phases and elements may have used one too. Put on one zero, their energies agreed within 0.13 meV per atom in nine of ten, but about one magnetic run in fifty ended in another state."}, "notes": ["The moments are spins alone, and a site's is that within a sphere whose radius is about 0.4 of its atom's shortest bond.", "In our tests on five chlorides and bromides, the gap in r²SCAN with a U was up to 1.5 eV too narrow."], "caution": "Some of these results are doubtful; see the notes after them.", "structure": {"cell": {"a": 7.136, "b": 9.994, "c": 6.98}, "sites": [["K", "4c", 0.0546, 0.25, 0.4852], ["Mn", "4a", 0, 0, 0], ["Cl", "4c", 0.4917, 0.25, 0.5687], ["Cl", "8d", 0.2068, 0.5349, 0.7055]], "relaxed_in": "r²SCAN+U (U = 1.7 eV on Mn)", "starting_structure": "a calculated one from the Materials Project"}, "values": {"magnetic_order": "antiferromagnetic", "kind_of_order_is_decided_in_this_method": true, "net_moment_μB_per_formula_unit": 0.0, "site_moments_μB": {"Mn": [4.49, -4.49]}, "list_of_orders": [{"order": "the ground state's order (spins opposed in all of the Mn–Mn pairs at 4.99 Å, none at 6.98 Å and none at 7.14 Å)", "energy_meV_per_magnetic_atom": -31}, {"order": "spins opposed in 5/6 of the Mn–Mn pairs at 4.99 Å, none at 6.98 Å and none at 7.14 Å", "energy_meV_per_magnetic_atom": -27}, {"order": "spins opposed in 2/3 of the Mn–Mn pairs at 4.99 Å, all at 6.98 Å and all at 7.14 Å", "energy_meV_per_magnetic_atom": -23}, {"order": "spins opposed in 2/3 of the Mn–Mn pairs at 4.99 Å, none at 6.98 Å and all at 7.14 Å", "energy_meV_per_magnetic_atom": -22}, {"order": "parallel spins", "energy_meV_per_magnetic_atom": 0}]}, "measured": ["The measured magnetic order is antiferromagnetic, at low temperature (quoted by Pawłowska and Wojciechowski, Materials Science, 2002).", "A real order can be non-collinear, or repeat over a longer distance than any of the few arrangements that are calculated."], "ground_state": {"method": "r²SCAN+U", "program": "dft", "energy_above_hull_meV_per_atom": 5}, "notes_on_the_results": {"notes": ["By their coarse meshes of k-points, the list's energies can be several meV off.", "The crystal lies 5 meV per atom above another structure of this formula, one from the Materials Project in space group Pnma too but with its atoms arranged differently.", "Spins are opposed in all of the Mn–Mn pairs at 4.99 Å and in none at 6.98 Å. The spins form alternating (110) layers, 2.9 Å apart. The pairs that Cl bridges at over 140° are Mn–Cl–Mn at 4.99 Å (155 to 158°), all opposed.", "This is the lowest state found from 17 collinear starts. The list's distances and energies, per Mn, are from rougher runs with fewer k-points, on the structure relaxed from parallel spins. With the full k-points, and relaxed only where that promised a gain, this state lies 31 meV per Mn below parallel spins. Relaxing this order promised next to no gain, so its structure is the one to which the parallel start relaxed. The list leaves out further states, from −22 up."]}}